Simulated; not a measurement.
{"formula": "HoErCF2", "space_group": "P3m1", "property": "relaxed structure and formation energy", "method": {"name": "r²SCAN", "program": "our DFT code", "known_error": "On compounds of trivalent lanthanides with 4f in the core in our tests, it missed measured volumes by 1.5% and five formation enthalpies by 0.1 eV per atom on average. Its competing phases and elements may have used any of our builds. Put on one zero, their energies agreed within 0.13 meV per atom in nine of ten, but about one magnetic run in fifty ended in another state."}, "notes": ["A learned potential took the relaxation's first steps, and DFT finished it. No distortion of lower symmetry was looked for, except any that an order of spins or orbitals brings, so the crystal may be unstable against one.", "The hull is built from a list of measured and predicted phases of these elements, in the same method. Most of those were relaxed by a learned potential and then loosely by DFT, which in a few left the potential's cell as it was.", "A label such as F1 counts that element's sites, in the structure's order.", "Our list of phases has no other structure of this formula, so none was compared.", "Ho and Er are calculated as trivalent, with their 4f electrons held in the core, so those moments and levels are left out. Their PAW files are pslibrary's, regenerated with an added f projector that was set by agreement with VASP.", "Holding 4f in the core leaves false steps in formation energy from one lanthanide to the next. The energy above the hull mostly cancels these steps. A frozen 4f shell overstates the lanthanides' contraction. In our r²SCAN tests against measured cells, insulators' volumes were typically 2% too large with Pr or Nd and 1 to 2% too small with Dy to Tm, against 0.5% too large with Y, La or Lu.", "The gap in r²SCAN is typically 20 to 30% too narrow, by our tests."], "structure": {"cell": {"a": 3.622, "c": 6.234}, "sites": [["Ho", "1a", 0, 0, 0], ["Er", "1b", "1/3", "2/3", 0.4282], ["C", "1c", "2/3", "1/3", 0.2144], ["F", "1a", 0, 0, 0.5988], ["F", "1b", "1/3", "2/3", 0.8242]], "relaxed_in": "r²SCAN", "before_relaxation": {"source": "a calculated one from the Open Quantum Materials Database", "space_group": "P3m1", "cell": {"a": 3.594, "c": 6.286}, "sites": [["Ho", "1a", 0, 0, 0], ["Er", "1b", "1/3", "2/3", 0.4228], ["C", "1c", "2/3", "1/3", 0.2117], ["F", "1a", 0, 0, 0.5939], ["F", "1b", "1/3", "2/3", 0.8241]]}}, "values": {"formation_energy_eV_per_atom": -2.759, "energy_above_hull_meV_per_atom": 0, "band_gap_eV": 1.44, "gap_is_direct": false, "least_direct_gap_eV": 1.61, "density_g_per_cm3": 8.96, "volume_Å3_per_atom": 14.16, "magnetic_order_without_4f_moments": "none", "dimensions_of_bonding": 3, "is_polar": true, "nearest_neighbours_Å": {"Er–F": 2.35, "Ho–F": 2.36, "Er–C": 2.48}, "neighbours": {"Ho": "4 F (3 at 2.36 and 1 at 2.50 Å) and 3 C at 2.48 Å", "Er": "4 F (3 at 2.35 and 1 at 2.47 Å) and 3 C at 2.48 Å", "C": "3 Er at 2.48 Å and 3 Ho at 2.48 Å", "F1": "3 Er at 2.35 Å and 1 Ho at 2.50 Å", "F2": "3 Ho at 2.36 Å and 1 Er at 2.47 Å"}, "shortest_distances_of_other_pairs_Å": {"Ho–Er": 3.39, "Ho–Ho": 3.62, "Er–Er": 3.62}, "lowest_mixture_of_other_formulas": [{"formula": "Er2CF2", "space_group": "P-3m1", "share_of_atoms": 0.5, "formation_energy_eV_per_atom": -2.766, "structure_is_by_analogy": true}, {"formula": "Ho2CF2", "space_group": "P-3m1", "share_of_atoms": 0.5, "formation_energy_eV_per_atom": -2.753, "structure_is_from": "the Materials Project"}], "energy_above_that_mixture_meV_per_atom": 0}, "notes_on_the_results": {"notes": ["Through its 3 C and 4 F, Ho shares edges with 6 Ho and 6 Er, and corners with 3 Er. Through its 3 C and 4 F, Er shares edges with 6 Ho and 6 Er, and corners with 3 Ho.", "The formation energy is relative to hcp Ho (taken without spin, though weak 5d moments would lower that metal by about 20 meV per atom in r²SCAN with 4f frozen), hcp Er (taken without spin, though weak 5d moments would lower that metal by about 20 meV per atom in r²SCAN with 4f frozen), graphite and F₂ molecules.", "No moments survive from a start with parallel spins.", "The band gap is indirect, from A to M. The least direct gap lies at M."]}, "run_times": {"relaxation_and_ground_state": ["The learned potential PET-OMat, first guess at the structure, which DFT may not use (5 atoms): 7 s on 4 vCPUs (Intel Xeon).", "Our DFT code, r²SCAN single point, 2 runs (5 atoms): 7 s (196 k-points, spin-polarised) and 7 s (600 k-points) on 4 vCPUs (Intel Xeon).", "Our DFT code, r²SCAN relaxation (5 atoms, 196 k-points, 6 steps): 12 s on 4 vCPUs (Intel Xeon).", "Our DFT code, r²SCAN single point with band energies, 2 runs (5 atoms, 196 k-points): 7 s (bands at 25 k-points) and 12 s (bands at 117 k-points) on 4 vCPUs (Intel Xeon).", "Together these used 3.5 vCPU-minutes."]}}